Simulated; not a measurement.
{"formula": "C12H8CdN2O4S", "space_group": "P-42_1m", "property": "electric field gradients and quadrupole couplings", "method": {"name": "r²SCAN+rVV10", "program": "dft", "known_error": "In our tests on 74 crystals, 83 quadrupole couplings of various elements lay typically 10% from the measured ones, and within 25% four times in five, though small ones can be far off."}, "notes": ["The gradients are for atoms at rest. Vzz is the tensor's principal value of largest size. A coupling is the size of eQVzz/h, for the isotope's tabulated quadrupole moment Q (Stone, IAEA, INDC(NDS)-0833, 2021). A site's number counts its element's sites in the structure's order.", "Our tests had no ²H, and no ¹⁴N in a molecule. Where water or a CH₃, NH₃ or NH₄ group turns, a measured coupling is an average, and can be far smaller.", "The remaining notes are on the crystal's structure and ground state.", "The gap in r²SCAN+rVV10 is typically 20 to 30% too narrow, by our tests."], "caution": "Some of these results are doubtful; see the notes after them.", "values": {"sites": {"N1": {"Vzz_1e21_V_per_m2": -7.15, "asymmetry": 0.23, "Vzz_axis": "along c", "isotope": "14N", "quadrupole_coupling_size_MHz": 3.54, "highest_NQR_line_MHz": 2.85}, "N2": {"Vzz_1e21_V_per_m2": -8.39, "asymmetry": 0.28, "Vzz_axis": "along c", "isotope": "14N", "quadrupole_coupling_size_MHz": 4.15, "highest_NQR_line_MHz": 3.4}, "H1": {"Vzz_1e21_V_per_m2": 2.7, "asymmetry": 0.11, "isotope": "2H", "quadrupole_coupling_size_MHz": 0.187, "highest_NQR_line_MHz": 0.145}, "H2": {"Vzz_1e21_V_per_m2": 2.77, "asymmetry": 0.07, "isotope": "2H", "quadrupole_coupling_size_MHz": 0.191, "highest_NQR_line_MHz": 0.147}, "H3": {"Vzz_1e21_V_per_m2": 2.9, "asymmetry": 0.07, "isotope": "2H", "quadrupole_coupling_size_MHz": 0.2, "highest_NQR_line_MHz": 0.153}, "H4": {"Vzz_1e21_V_per_m2": 2.88, "asymmetry": 0.07, "isotope": "2H", "quadrupole_coupling_size_MHz": 0.199, "highest_NQR_line_MHz": 0.152}, "Cd": {"Vzz_1e21_V_per_m2": 3.43, "asymmetry": 0.8}, "C1": {"Vzz_1e21_V_per_m2": 2.64, "asymmetry": 0.83}, "C2": {"Vzz_1e21_V_per_m2": -2.23, "asymmetry": 0.25}, "C3": {"Vzz_1e21_V_per_m2": -2.22, "asymmetry": 0.28}, "C4": {"Vzz_1e21_V_per_m2": 2.68, "asymmetry": 0.78}, "C5": {"Vzz_1e21_V_per_m2": 3.72, "asymmetry": 0.79}, "C6": {"Vzz_1e21_V_per_m2": 3.51, "asymmetry": 0.69}, "C7": {"Vzz_1e21_V_per_m2": 2.62, "asymmetry": 0.29}, "C8": {"Vzz_1e21_V_per_m2": 2.7, "asymmetry": 0.26}, "O": {"Vzz_1e21_V_per_m2": 13.7, "asymmetry": 0.16, "isotope": "17O", "quadrupole_coupling_size_MHz": 8.48, "highest_NQR_line_MHz": 2.53}, "S": {"Vzz_1e21_V_per_m2": 0.6, "asymmetry": 0.0, "isotope": "33S", "quadrupole_coupling_size_MHz": 1.01, "highest_NQR_line_MHz": 0.507}}}, "structure": {"cell": {"a": 6.857, "c": 14.312}, "sites": [["N", "2c", 0, 0.5, 0.1275], ["N", "2c", 0, 0.5, 0.7987], ["H", "4e", 0.2128, 0.7128, 0.1341], ["H", "4e", 0.2116, 0.7116, 0.7937], ["H", "4e", 0.2222, 0.7222, 0.3075], ["H", "4e", 0.222, 0.722, 0.6183], ["Cd", "2c", 0, 0.5, 0.966], ["C", "2c", 0, 0.5, 0.322], ["C", "2c", 0, 0.5, 0.4208], ["C", "2c", 0, 0.5, 0.5055], ["C", "2c", 0, 0.5, 0.6042], ["C", "4e", 0.1191, 0.6191, 0.175], ["C", "4e", 0.1189, 0.6189, 0.7514], ["C", "4e", 0.124, 0.624, 0.2716], ["C", "4e", 0.1241, 0.6241, 0.6546], ["O", "8f", 0.0168, 0.8268, 0.9387], ["S", "2a", 0, 0, 0]], "relaxed_in": "r²SCAN+rVV10", "starting_structure": "a measured one from the Crystallography Open Database"}, "ground_state": {"method": "r²SCAN+rVV10", "program": "dft", "energy_above_hull_meV_per_atom": 310, "magnetic_order": "none"}, "notes_on_the_results": {"notes": ["By Löwdin's projections, N1's p orbital along the axis of Vzz holds 1.59 electrons, and the two across it 1.18 each on average; N2's p orbital along the axis of Vzz holds 1.60 electrons, and the two across it 1.16 each on average. These counts move charge from anions to cations, so they compare only between sites with like neighbours, and to about 0.03 electron. In our tests such counts followed large changes of a gradient, but not always those of about 10%.", "Where the asymmetry is near 1, Vzz's sign and axis say little."]}, "run_times": {"this_property": ["r²SCAN+rVV10 single point with electric field gradients (56 atoms, 64 k-points): 37 s on 16 vCPUs (AMD EPYC).", "r²SCAN+rVV10 single point (56 atoms, 64 k-points): 39 s on 16 vCPUs (AMD EPYC).", "Together these used 20 vCPU-minutes."]}}